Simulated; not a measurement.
{"formula": "Mg2PdGa3", "space_group": "Pmm2", "property": "optical response and colour of a metal", "method": {"name": "r²SCAN", "program": "dft", "known_error": "In our tests on 21 metals, its reflectance near 633 nm missed the measured one by 4 percentage points in the median, but by 19 to 28 in copper, TiN and AuAl₂, and in an earlier test by 38 in VN."}, "notes": ["The spectrum is that of independent particles, without local fields or spin–orbit coupling. The free electrons' damping isn't calculated, but taken as 0.1 eV. The transitions between bands are smeared by 0.1 eV, and their lifetimes, which would smooth peaks and dips, are left out.", "A reflectance is a flat surface's at normal incidence, and the colour is that of its mirror reflection in daylight. They and ε are means over polarisations. The film is free-standing and has that mean ε, and the sunlight is AM1.5G. The sphere is far smaller than the wavelength, and a value for a range is a mean over photon energy.", "The lowest plasmon is taken as the first energy at which ε₁ rises through zero with an ε₂ under 2, or under 5 if that zero is sharp. The strongest peak of energy loss can lie far higher. Over 8 eV ε₁ often grazes zero, so the plasmon can be many eV wide, and another zero could have counted. Its energy hasn't been tested against measurement."], "structure": {"cell": {"a": 3.182, "b": 4.341, "c": 7.568}, "sites": [["Mg", "1a", 0, 0, 0], ["Mg", "1b", 0, 0.5, 0.4568], ["Pd", "1c", 0.5, 0, 0.3112], ["Ga", "1c", 0.5, 0, 0.6421], ["Ga", "1d", 0.5, 0.5, 0.1429], ["Ga", "1d", 0.5, 0.5, 0.8113]], "relaxed_in": "r²SCAN", "starting_structure": "a calculated one from the Alexandria database"}, "values": {"unscreened_plasma_energy_of_free_electrons_eV": 6.71, "least_unscreened_plasma_energy_over_polarisations_eV": 5.12, "polarisation_of_plasmon_and_onset": "along a", "lowest_plasmon_eV": 13.11, "interband_onset_eV": null, "reflectance_percent": {"450 nm": 72, "550 nm": 74, "633 nm": 73, "650 nm": 73}, "permittivity_at_633_nm": {"ε1": -9.9, "ε2": 26}, "interband_ε2": {"0.5 eV": 62, "0.75 eV": 43, "1 eV": 38, "1.25 eV": 30, "1.5 eV": 26, "2 eV": 26, "3 eV": 13, "5 eV": 4.9}, "plasmonic_quality_−ε1/ε2_at_633_nm": 0.38, "colour_CIELAB": {"L*": 89, "a*": -2, "b*": 1, "C*": 2}, "sunlight_absorbed_by_an_opaque_piece_percent": 25, "daylight_through_a_10_nm_film_percent": 15, "width_of_hyperbolic_range_eV": 0.0, "absorption_of_a_small_sphere_in_water_um2_per_um3": {"400 to 700 nm": 12, "700 to 1350 nm": 2.8}, "mean_interband_ε2_from_800_to_2500_nm": 38}, "ground_state": {"method": "r²SCAN", "program": "dft", "energy_above_hull_meV_per_atom": 50, "magnetic_order": "none"}, "notes_on_the_results": {"notes": ["The free electrons' plasma energy is 6.71 eV (8.6 along a, 5.9 along b and 5.1 along c). The plasmon is given for light polarised along a, where the crystal conducts best. With the transitions between bands, the lowest plasmon lies at 13.11 eV, where that polarisation's ε₁ rises through zero and ε₂, with the free electrons' part, is 0.65.", "For light polarised along a, the ε₂ of the transitions between bands is already over 1 at 0.3 eV, the lowest energy that is looked at, so no onset is given. A clear window, in which it stays under 1 just above the plasmon, is looked for only where the plasmon lies under 5 eV.", "At 633 nm, by axis, ε is −22 + 6.3i along a, −7.8 + 33i along b and 0.47 + 40i along c. Depending on the polarisation, it reflects 90% along a, 66% along b and 64% along c, a contrast of 26 points.", "The absorption of a small sphere of it in water has no strong, clear peak between 0.5 and 5 eV, but rises to 91 μm² per μm³ by 5 eV. The sphere's plasmon needs ε₁ near −3.5 and a small ε₂.", "From 1.22 eV to 1.97 eV, ε₁ is negative for one polarisation and positive for another. But to count as hyperbolic it has to be larger in size than ε₂ in both, and no such range is 0.05 eV wide. Within that stretch it comes nearest at 1.48 eV, where ε is −42 + 14i along a, −10 + 30i along b and 7.7 + 36i along c.", "The remaining notes are on the crystal's structure and ground state.", "The crystal lies 50 meV per atom above another structure of this formula, one from Alexandria in space group P6_3/mmc."]}, "run_times": {"this_property": ["r²SCAN single point with independent-particle optics (6 atoms, 560 k-points, 280-point k-mesh for the optics, 78 bands, k·p interpolation between the k-points): 78 s on 4 vCPUs (Intel Xeon)."]}}